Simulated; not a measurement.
{"formula": "K4BeAs2", "space_group": "R-3m", "property": "Bader charges", "method": {"name": "r²SCAN+rVV10, with Bader's analysis of the density", "program": "our DFT code", "known_error": "In our tests on over 100 crystals, our DFT code's and VASP's mean charges of an element differed by 0.01 e in the median, and by about 0.3 e at most, in perchlorates, where our DFT code's match a calculation with all the electrons."}, "notes": ["A Bader charge is not an oxidation state: in a salt it's usually smaller, and in an alloy it also counts how the atoms share the space.", "Our own script averages the atoms' charges, and gives any maximum of the density on a bond between two like atoms of a non-metal or metalloid to those atoms.", "The remaining notes are on the crystal's structure and ground state.", "The gap in r²SCAN+rVV10 is typically 20 to 30% too narrow, by our tests."], "values": {"mean_charges_e": {"K": 0.75, "Be": 1.45, "As": -2.22}, "mean_basin_volumes_Å3": {"K": 25.5, "Be": 5.0, "As": 61.1}}, "structure": {"cell": {"a": 5.631, "c": 25.733}, "sites": [["K", "6c", 0, 0, 0.2085], ["K", "6c", 0, 0, 0.3756], ["Be", "3a", 0, 0, 0], ["As", "6c", 0, 0, 0.0803]], "relaxed_in": "r²SCAN+rVV10", "starting_structure": "a measured one from the Crystallography Open Database"}, "ground_state": {"method": "r²SCAN+rVV10", "program": "our DFT code", "energy_above_hull_meV_per_atom": 0, "magnetic_order": "none"}, "notes_on_the_results": {"notes": ["The basins leave out 3% of the cell, where the density is under 0.001 electrons per bohr³."]}, "run_times": {"this_property": ["Our DFT code, r²SCAN+rVV10 single point with Bader charges (7 atoms, 196 k-points): 14 s on 4 vCPUs (AMD EPYC)."]}}